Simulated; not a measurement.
{"formula": "LuN", "space_group": "Fm-3m", "property": "the gap in a hybrid made for molecules, with unscreened exchange at long range", "method": {"name": "a long-range corrected hybrid, starting from the crystal as relaxed in r²SCAN", "program": "dft", "settings": {"hybrid": "LC-wPBE"}, "run_in": "LC-ωPBE", "as_run": ["The DFT code calculated the crystal as relaxed in r²SCAN, with no atom moved, in LC-ωPBE, which has no exact exchange at short range and 100% at long range, on PBE."], "in_general": "CAM-B3LYP (Yanai et al., 2004) and LC-ωPBE (Vydrov and Scuseria, 2006) lack a crystal's screening. Spin–orbit coupling and zero-point motion are left out. Allowing for those, in our tests CAM-B3LYP's gaps were 1 to 3 eV too wide in semiconductors and main-group oxides, and LC-ωPBE's 4 to 5, reaching 5 and 7 with partly filled d shells. CAM-B3LYP was within about 1 eV in alkali halides and alkaline-earth fluorides. The DFT code gives the levels and the moments. Our own scripts find the band edges, taking levels between the k-mesh's points from a like hybrid of shorter range."}, "notes": ["The DFT code calculated the crystal as relaxed in r²SCAN, with no atom moved, in LC-ωPBE, which has no exact exchange at short range and 100% at long range, on PBE."], "structure": {"cell": {"a": 4.737}, "sites": [["Lu", "4a", 0, 0, 0], ["N", "4b", 0.5, 0.5, 0.5]], "relaxed_in": "r²SCAN", "starting_structure": "a measured one from the Crystallography Open Database"}, "values": {"band_gap_by_LC-ωPBE_in_eV": 5.29}, "notes_on_the_results": {"notes": ["Band gap (LC-ωPBE): 5.29 eV, indirect, from Γ to X. The least direct gap is 6.23 eV, at X. r²SCAN's own gap is 0.20 eV, and its least direct gap is 0.89 eV."]}, "run_times": {"this_calculation": ["LC-ωPBE single point (2 atoms, 8×8×8 k-mesh): 6 s on 16 vCPUs (AMD EPYC)."]}}